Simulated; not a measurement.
{"material": "amorphous SiO₂/largely crystalline HfO₂ with an oxide layer of 75% C and 25% Lu", "family": "dipole layers between amorphous silica and largely crystalline hafnia", "design": {"dopant": "Lu", "codopant": "C", "share": 75}, "added_cations_1e14_per_cm2": {"C": 5.44, "Lu": 1.81}, "method": "Learned potentials made this structure. NEP89 quenched the two films, and PET-MAD relaxed them, and then, with every mass set to 25 u, melted the middle of the stack at 5000 K, held it at 3200 K for 4.5 ps, cooled it to 1400 K in 9 ps and then to 100 K, and relaxed it. r²SCAN at 500 eV (PAW, Γ point, dipole correction) then relaxed it for up to 12 steps, towards 0.12 eV/Å. Atoms tagged 0 stayed where the potentials put them, and those tagged 2 moved as one body. The undoped stacks' and crystalline oxides' values were calculated beforehand in the DFT code, with the same PAW files. A threshold shift is the vacuum step of a blank, which is the same stack with a layer of HfO₂, less this stack's. In trials with C alone, no chain of bonds joined the silica to the hafnia in 12 of 16 cells. The shift of such a cell is that of two separate faces with the oxide between them, and not of a bonded gate stack. About half of the carbon was free CO₂.", "check_against_measurements": "This method missed its check: for six elements, differences between mean shifts were 0.32 V off, where 0.25 was allowed and predicting no change gives 0.44. That supports a large change's direction, and not its size. The other quantities are unchecked. No measured shift was compared for C. No measured shift was compared for Lu.", "limits": "There is no silicon channel, gate metal or fixed charge, and the layer was put at the interface by hand. The potentials have no explicit long-range electrostatics. PET-MAD's energies favour large dipoles more than r²SCAN's do, so it probably exaggerates differences between layers. The slab's free faces can set its gap. The melt's height is fixed by an assumed volume for each oxide, which the added thickness mostly repeats.", "note": "This is one small glass. Its step scatters from glass to glass by 0.6 to 1.2 V, depending on the layer, so only the mean of many is a prediction. A state's shares are as the DFT code divides it among the atoms, and another division would give other shares.", "zero_of_the_shifts": "The blank only adds HfO₂ to HfO₂, which should shift nothing, yet its vacuum step lies 0.26 ± 0.05 V from that of the stack with no layer, for an unknown cause. So the zero of these shifts is unsure by about that much, and those from the blank were mostly more negative than the measured ones.", "threshold_shift_of_all_cells_V": {"mean": -0.466, "standard_error": 0.112, "cells": 119, "mean_from_the_stack_with_no_layer": -0.196}, "r2SCAN": {"vacuum_step_hafnia_less_silica_eV": -0.52, "slab_gap_eV": 4.575, "highest_filled_state_shares": {"Si": 0.0, "O": 0.95, "Hf": 0.05, "C": 0.0, "Lu": 0.0}, "lowest_empty_state_shares": {"Si": 0.0, "O": 0.43, "Hf": 0.55, "C": 0.01, "Lu": 0.01}, "threshold_shift_V": -1.085, "largest_force_left_eV_per_angstrom": 0.338, "dopants": {"C": {"effective_coordination_number": 2.35, "oxygen_bond_angstrom": 1.216, "share_of_its_oxygens_on_Si": 0.27, "share_of_its_oxygens_on_Hf": 0.13}, "Lu": {"effective_coordination_number": 5.23, "oxygen_bond_angstrom": 2.201, "share_of_its_oxygens_on_Si": 0.58, "share_of_its_oxygens_on_Hf": 0.25}}, "Si_O_Si_bridges": 44, "oxygens_on_one_Si": 8, "O_O_bonds": 0}, "structure_from_the_learned_potentials": {"cell_angstrom": [10.5, 10.5, 30.0], "elements": "Si Si O O Si O O Si O Si Si Si O O O O Si Si O O O O Si O O O O O Si O Si O O O O O Si O Si O Si O O O O O O O O O Si O Si Si Si Si O Si O O O O O Si Si O O O O O O Si O Hf O Hf O O O O O O O O O Hf O Hf Hf O O O O O O Hf Hf O Hf Hf O O O O O O Hf Hf O Hf Hf Hf O O Hf O Hf O O Hf O Hf O O Hf Hf O Hf O O O O O O Hf O O O O Hf O Hf O O O O C C O O O Lu C O O O O O O C O C O O O Lu C", "tags": "01100001000110100010110101011010010101101011100000010111000111101101010122212111112121121221121211112112222111212221222222221211222111221122111111111111111111111111111", "positions_angstrom": [[4.136, 7.156, 6.309], [5.994, 8.648, 11.209], [7.838, 3.066, 11.223], [8.192, 3.64, 8.628], [0.783, 10.255, 5.961], [3.46, 0.611, 8.994], [5.888, 6.121, 8.528], [7.176, 5.077, 14.129], [10.328, 5.417, 7.906], [1.398, 2.364, 6.455], [1.23, 7.497, 5.88], [8.188, 2.702, 12.752], [7.431, 7.942, 10.973], [1.045, 3.868, 6.031], [2.66, 2.868, 10.059], [9.166, 0.664, 8.826], [3.33, 0.616, 7.386], [4.938, 7.411, 8.925], [7.994, 1.151, 13.151], [4.761, 0.127, 6.847], [5.397, 1.273, 13.056], [4.877, 8.56, 14.875], [5.347, 4.935, 7.506], [3.372, 0.728, 11.506], [4.253, 4.158, 8.415], [5.985, 5.897, 13.548], [7.31, 9.97, 7.062], [1.098, 6.406, 10.02], [8.803, 7.1, 10.632], [4.71, 5.647, 6.19], [8.719, 3.87, 10.117], [0.608, 2.029, 7.836], [0.932, 1.259, 5.326], [1.012, 0.813, 10.132], [3.703, 7.352, 7.868], [4.224, 4.843, 10.989], [5.804, 9.42, 7.131], [5.146, 2.371, 10.519], [10.089, 4.663, 13.636], [8.168, 1.87, 6.681], [10.419, 1.64, 9.245], [9.794, 10.191, 6.558], [5.333, 8.312, 12.719], [5.844, 10.236, 10.991], [5.864, 4.072, 17.381], [0.265, 6.257, 5.437], [1.03, 7.616, 7.51], [5.348, 8.243, 6.063], [2.071, 10.156, 6.98], [5.714, 8.797, 8.634], [7.937, 3.423, 7.054], [10.104, 3.0, 10.084], [8.584, 0.428, 7.305], [2.568, 1.252, 10.196], [4.119, 3.615, 9.991], [0.913, 6.646, 11.663], [6.418, 3.913, 6.877], [10.377, 4.962, 6.344], [2.784, 7.264, 5.453], [4.834, 7.613, 10.544], [2.272, 7.198, 12.256], [8.657, 5.448, 10.563], [9.688, 3.178, 13.128], [0.256, 6.779, 8.675], [4.975, 1.063, 11.496], [7.138, 3.503, 13.703], [2.973, 2.084, 6.756], [9.386, 7.537, 9.17], [0.846, 8.879, 5.11], [0.578, 5.287, 12.549], [8.918, 4.305, 6.099], [6.644, 0.769, 13.994], [3.529, 0.318, 24.826], [10.148, 7.316, 23.362], [6.015, 2.067, 23.062], [8.486, 5.548, 20.72], [6.012, 5.566, 23.069], [4.649, 7.354, 21.186], [7.064, 5.578, 19.253], [4.675, 2.047, 19.308], [2.351, 10.497, 14.154], [7.056, 9.066, 19.167], [0.763, 9.065, 23.07], [2.096, 7.343, 21.074], [0.761, 5.567, 23.075], [0.645, 7.32, 19.657], [1.804, 5.642, 19.221], [2.236, 2.067, 24.454], [5.859, 0.275, 19.586], [8.777, 3.815, 24.831], [8.738, 2.072, 22.867], [7.357, 0.371, 20.935], [0.53, 9.063, 14.158], [3.491, 2.074, 22.87], [9.898, 0.334, 21.186], [10.148, 3.816, 23.359], [3.211, 2.068, 20.721], [4.593, 5.573, 19.337], [0.658, 3.835, 19.43], [8.534, 2.069, 20.682], [6.013, 9.066, 23.067], [7.352, 7.329, 20.99], [9.892, 3.803, 21.145], [3.489, 9.064, 22.874], [3.526, 3.816, 24.829], [8.735, 5.565, 22.874], [2.234, 5.565, 24.459], [3.234, 9.065, 20.723], [4.608, 9.102, 19.234], [8.462, 9.061, 20.713], [2.234, 9.065, 24.457], [0.663, 0.309, 19.575], [8.777, 0.319, 24.821], [8.776, 7.316, 24.832], [7.483, 9.065, 24.455], [9.871, 7.312, 21.235], [10.151, 0.317, 23.354], [6.336, 3.815, 24.88], [3.486, 5.565, 22.872], [7.485, 2.067, 24.451], [3.526, 7.315, 24.827], [4.901, 0.317, 23.356], [6.338, 0.318, 24.88], [1.086, 3.815, 24.886], [3.192, 5.575, 20.753], [7.483, 5.565, 24.457], [7.134, 1.985, 18.831], [5.803, 3.875, 19.568], [1.088, 0.317, 24.88], [1.086, 7.318, 24.89], [6.335, 7.317, 24.883], [9.844, 5.617, 19.254], [4.638, 0.289, 21.212], [2.103, 0.306, 21.013], [4.898, 3.816, 23.355], [8.737, 9.062, 22.872], [4.599, 3.817, 21.223], [9.85, 9.035, 19.273], [0.763, 2.068, 23.067], [4.898, 7.314, 23.356], [3.27, 4.75, 14.025], [5.897, 7.306, 19.55], [7.347, 3.723, 20.89], [2.097, 3.81, 20.914], [0.688, 3.971, 17.22], [1.82, 2.015, 19.177], [1.45, 9.772, 14.142], [5.579, 8.83, 13.953], [1.798, 9.054, 19.192], [10.078, 0.074, 16.897], [3.303, 2.823, 15.308], [7.468, 2.608, 16.815], [6.176, 5.194, 16.755], [6.655, 9.605, 13.93], [9.85, 2.057, 19.189], [9.075, 8.561, 16.326], [0.407, 4.492, 15.089], [8.729, 5.538, 13.874], [9.375, 3.24, 16.146], [10.473, 3.877, 16.211], [9.962, 7.451, 11.72], [3.29, 3.778, 14.673], [5.795, 6.319, 16.955], [7.095, 4.863, 15.811], [6.67, 1.255, 15.507], [4.166, 6.279, 12.43], [9.578, 9.555, 16.615]]}, "structure_after_r2SCAN": {"cell_angstrom": [10.5, 10.5, 30.0], "elements": "Si Si O O Si O O Si O Si Si Si O O O O Si Si O O O O Si O O O O O Si O Si O O O O O Si O Si O Si O O O O O O O O O Si O Si Si Si Si O Si O O O O O Si Si O O O O O O Si O Hf O Hf O O O O O O O O O Hf O Hf Hf O O O O O O Hf Hf O Hf Hf O O O O O O Hf Hf O Hf Hf Hf O O Hf O Hf O O Hf O Hf O O Hf Hf O Hf O O O O O O Hf O O O O Hf O Hf O O O O C C O O O Lu C O O O O O O C O C O O O Lu C", "tags": "01100001000110100010110101011010010101101011100000010111000111101101010122212111112121121221121211112112222111212221222222221211222111221122111111111111111111111111111", "positions_angstrom": [[4.136, 7.156, 6.309], [5.994, 8.679, 11.207], [7.783, 3.033, 11.153], [8.192, 3.64, 8.628], [0.783, 10.255, 5.961], [3.46, 0.611, 8.994], [5.888, 6.121, 8.528], [7.169, 5.142, 14.039], [10.328, 5.417, 7.906], [1.398, 2.364, 6.455], [1.23, 7.497, 5.88], [8.145, 2.733, 12.698], [7.426, 7.956, 10.966], [1.045, 3.868, 6.031], [2.643, 2.862, 10.046], [9.166, 0.664, 8.826], [3.33, 0.616, 7.386], [4.938, 7.411, 8.925], [7.984, 1.195, 13.149], [4.761, 0.127, 6.847], [5.395, 1.305, 13.057], [4.804, 8.692, 14.846], [5.347, 4.935, 7.506], [3.37, 0.733, 11.511], [4.253, 4.158, 8.415], [6.015, 5.967, 13.386], [7.31, 9.97, 7.062], [1.131, 6.46, 9.994], [8.793, 7.103, 10.626], [4.71, 5.647, 6.19], [8.713, 3.862, 10.115], [0.608, 2.029, 7.836], [0.932, 1.259, 5.326], [1.011, 0.806, 10.128], [3.703, 7.352, 7.868], [4.158, 4.863, 10.983], [5.804, 9.42, 7.131], [5.12, 2.396, 10.525], [10.06, 4.712, 13.463], [8.168, 1.87, 6.681], [10.42, 1.638, 9.247], [9.794, 10.191, 6.558], [5.318, 8.388, 12.711], [5.844, 10.267, 10.976], [5.461, 4.14, 16.996], [0.265, 6.257, 5.437], [1.03, 7.616, 7.51], [5.348, 8.243, 6.063], [2.071, 10.156, 6.98], [5.714, 8.797, 8.634], [7.937, 3.423, 7.054], [10.103, 3.003, 10.075], [8.584, 0.428, 7.305], [2.564, 1.248, 10.198], [4.092, 3.626, 9.993], [0.927, 6.721, 11.623], [6.418, 3.913, 6.877], [10.377, 4.962, 6.344], [2.784, 7.264, 5.453], [4.843, 7.63, 10.543], [2.258, 7.304, 12.241], [8.664, 5.443, 10.574], [9.657, 3.243, 12.935], [0.256, 6.779, 8.675], [4.97, 1.087, 11.503], [7.105, 3.572, 13.614], [2.973, 2.084, 6.756], [9.372, 7.518, 9.154], [0.846, 8.879, 5.11], [0.603, 5.326, 12.428], [8.918, 4.305, 6.099], [6.644, 0.832, 14.016], [2.608, 0.545, 24.458], [9.228, 7.542, 22.995], [5.094, 2.293, 22.695], [7.572, 5.776, 20.369], [5.092, 5.792, 22.702], [3.736, 7.549, 20.814], [6.16, 5.822, 18.913], [3.7, 2.275, 18.925], [2.676, 10.695, 14.501], [6.15, 9.294, 18.816], [-0.157, 9.291, 22.702], [1.187, 7.574, 20.728], [-0.16, 5.793, 22.708], [-0.258, 7.535, 19.318], [0.906, 5.889, 18.907], [1.315, 2.294, 24.087], [4.95, 0.502, 19.24], [7.856, 4.042, 24.463], [7.817, 2.298, 22.499], [6.429, 0.568, 20.624], [1.034, 9.074, 14.785], [2.57, 2.3, 22.503], [8.982, 0.633, 20.752], [9.228, 4.043, 22.992], [2.288, 2.284, 20.371], [3.696, 5.785, 18.902], [-0.228, 4.102, 19.139], [7.582, 2.304, 20.328], [5.093, 9.292, 22.699], [6.435, 7.564, 20.647], [8.965, 3.999, 20.796], [2.568, 9.291, 22.506], [2.606, 4.042, 24.461], [7.814, 5.792, 22.506], [1.314, 5.791, 24.091], [2.338, 9.272, 20.365], [3.697, 9.307, 18.872], [7.536, 9.291, 20.355], [1.314, 9.291, 24.09], [-0.208, 0.467, 19.202], [7.856, 0.545, 24.453], [7.855, 7.542, 24.465], [6.563, 9.291, 24.087], [8.95, 7.526, 20.866], [9.231, 0.543, 22.986], [5.415, 4.041, 24.512], [2.565, 5.792, 22.505], [6.565, 2.294, 24.083], [2.605, 7.542, 24.46], [3.981, 0.543, 22.988], [5.418, 0.544, 24.513], [0.165, 4.041, 24.519], [2.326, 5.803, 20.38], [6.563, 5.791, 24.09], [6.177, 2.177, 18.645], [4.91, 4.08, 19.167], [0.168, 0.544, 24.513], [0.165, 7.545, 24.522], [5.415, 7.543, 24.515], [8.936, 5.818, 18.891], [3.718, 0.519, 20.844], [1.199, 0.485, 20.652], [3.977, 4.042, 22.987], [7.817, 9.289, 22.504], [3.703, 4.051, 20.833], [8.935, 9.249, 18.919], [-0.157, 2.294, 22.699], [3.978, 7.54, 22.989], [3.294, 4.915, 14.132], [5.005, 7.535, 19.205], [6.415, 3.97, 20.538], [1.207, 4.048, 20.584], [0.258, 4.161, 17.056], [0.792, 2.222, 18.913], [1.865, 9.878, 14.636], [5.545, 8.922, 13.945], [0.9, 9.256, 18.821], [9.772, 0.307, 16.762], [2.903, 3.099, 15.525], [7.336, 2.773, 16.881], [5.793, 5.257, 16.386], [6.643, 9.663, 13.938], [8.739, 2.494, 18.608], [8.838, 8.813, 16.007], [0.376, 4.523, 14.898], [8.719, 5.597, 13.75], [9.148, 3.354, 15.727], [10.225, 3.978, 15.951], [9.963, 7.496, 11.687], [3.086, 4.003, 14.839], [5.223, 6.312, 16.39], [6.989, 5.029, 15.722], [6.687, 1.33, 15.517], [4.143, 6.33, 12.415], [9.29, 9.793, 16.402]]}, "run_times": ["melt and quench of 2 cells with the learned potential PET-MAD, 64 runs (167 atoms): 2,391 to 5,762 s each on 4 vCPUs (AMD EPYC, Intel Xeon).", "r²SCAN relaxation, 122 runs (167 atoms): 195 to 1,183 s each on 16 vCPUs (AMD EPYC, Intel Xeon).", "HSE06 single point, 4 runs (167 atoms): 502 to 599 s each on 16 vCPUs (AMD EPYC).", "r²SCAN relaxation (167 atoms): 534 s on 16 vCPUs (AMD EPYC)."]}